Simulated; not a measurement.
{"reaction": "[TaO(OH)₃(H₂O)₂] + C₆H₈O₇ ⇌ [Ta(C₆H₆O₇)(OH)₃(H₂O)] + 2 H₂O", "what": "Exchange of hydroxide, oxide or water for C₆H₈O₇, to give Ta(V) with 1 × citrate, at a net charge of 0", "ligand": {"name": "citrate", "as_a_neutral_molecule": "C₆H₈O₇", "SMILES_without_its_movable_protons,_and_with_its_donors_numbered": "[O-:1]C(CC([O-:4])=[O:5])(CC([O-:6])=[O:7])C([O-:2])=[O:3]"}, "about": "An equilibrium in water at 25 °C and infinite dilution, of the sort that decides what wet etches, cleans and polishes dissolve and keep in solution. A complex here has one central atom, and is given in its lowest form found, with whatever number of bound waters that has. Ions and ligands are crossed to fill series, so many of these species would really precipitate, polymerise or react further, or form too slowly to be seen, and none of that is considered.", "series": ["Exchange of hydroxide, oxide or water for C₆H₈O₇, to give M(V) with 1 × citrate, at a net charge of 0", "Exchange of hydroxide, oxide or water for L, with a charge of 0, to give Ta(V) with 1 × L, at a net charge of 0", "Exchange of hydroxide, oxide or water for C₆H₈O₇, to give Ta(V) with n × citrate, at a net charge of 0", "Exchange of hydroxide, oxide or water for C₆H₈O₇, to give Ta(V) with 1 × citrate, at a net charge of q"], "method": {"solvent": "There are two models of the water, both inside a continuum. The fuller one gives each solute 12 explicit outer waters, beyond any that are bound to its centre. The other has no outer waters. The continuum has no hydrogen bonds, and hydrates small or highly charged ions too weakly, so without outer waters a reaction that neutralises charge is often too favourable by many powers of ten.", "structures": "The learned potential OrbMol-v2, with a cheap continuum and corrections from DFT, searched the number of bound waters, the donors, the protons' places, the shape and the conformation. The lowest forms were then relaxed in B3LYP-D4 by PySCF, in C-PCM water with SMD's radii, with def2-SVP on H to F, def2-TZVP on heavier atoms (less the main groups' f functions), and diffuse functions on N, chalcogens and halogens. They were ranked by their free energy in ωB97M-V, the main method, less 8 kJ/mol for each bound water, which is our estimate of its gain from outer waters. The lowest was given outer waters, as were any close second and any likely form with one or two more bound waters, which may last only among outer ones. The lowest of those was then taken, by that method and the potential's vibrations, or by DFT's own where those were in doubt. It's used in every method. The model with no outer waters uses the form from which that cluster was begun, which needn't be its own lowest. Except under its clusters, a species is described below as it is with no outer waters.", "outer_waters": "The learned potential searched about 250 arrangements of the outer waters on that form, and B3LYP-D4 relaxed the whole of the likeliest cluster in which the solute keeps its protons and ligands. Its vibrations are from one-sided differences of DFT's forces, less the potential's estimate of their anharmonic error. A solute X has the chemical potential of X(H₂O)₁₂, less that of (H₂O)₁₂ at a twelfth of the liquid's concentration. One minimum so stands for the liquid's many arrangements. Bound waters may come off as it relaxes, which leaves more than 12 outer ones, and those further ones are subtracted at water's own chemical potential. The solute's conformation isn't searched again among the waters, so it may keep an inner hydrogen bond that they would really open. A free ligand, or an ion with only water's ligands, usually has the mean of two or three independent searches. Any CCSD(T) value with outer waters is ωB97M-V's, plus what CCSD(T) changes in the reaction without them, in which each proton is for this counted as H₃O⁺ less H₂O. There is none if a species has another form among the waters.", "free_energies": "All methods share the terms for nuclear motion: a rigid rotor with B3LYP-D4's unscaled harmonic vibrations, from differences of its forces, with Grimme's free-rotor entropy for modes under about 100 cm⁻¹. Small imaginary wavenumbers, which waters' nearly free turns often give, count as real. The terms include the spin's multiplicity and the symmetry number, which for a complex and its clusters is that of its donors on the nearest ideal polyhedron, halved if it's chiral and its ligand isn't. A linear complex has the whole molecule's, if that is larger. Other forms, conformers and orbital degeneracy aren't counted. Solutes are at 1 mol/L, and water is the pure liquid.", "stand_ins": "So it searched again, with a closed-shell element standing in for the centre, for the outer waters of [TaO(OH)₃(H₂O)₂], and for the outer waters of [Ta(C₆H₆O₇)(OH)₃(H₂O)]. DFT relaxed both results with the real element, and the second was taken if it was clearly lower or a new form.", "open_forms": "Where one of the free ligand's lowest forms was closed by a hydrogen bond from an acidic OH, its open conformers were searched too, and the lowest was also given outer waters, unless it lay far higher.", "energies": "Final energies are single points by PySCF, in the def2-TZVPD basis with density fitting, in SMD's continuum of water at 25 °C, with SMD18's radii for Br and I and at least 2 Å for each metal. Elements past Kr have def2's scalar-relativistic core potentials, and there is no other relativity, no spin–orbit coupling and no counterpoise correction. The second continuum is C-PCM, with 1.2 times the van der Waals radii (1.32 Å for H, and at least 2.4 Å for metals) and no surface tensions. The values in a vacuum are on the same structures. There most ions with two or more negative charges don't bind their last electrons, which only the basis holds in.", "water": "With outer waters, a water molecule's chemical potential is the step from (H₂O)₁₂ to (H₂O)₁₃, by the means of about 16 searches of each. Without them, it's that of one molecule in the continuum, at 55.34 mol/L.", "properties": "Charges, spins and Wiberg's bond orders are of ωB97M-V's orbitals in SMD, in intrinsic atomic orbitals that are built on the free atoms' Hartree–Fock orbitals. The frontier levels are that calculation's too, where the lowest empty one is often a diffuse state, and the dipole is about the centre of mass.", "tests": "Of 464 species that were searched again with twice the starts, 13 came out over 14 kJ/mol lower with outer waters, which is 2.5 powers of ten in a constant, and 13 as much higher. The largest fall was 25 kJ/mol. Of 925 searches of outer waters on ions that had several, 1 ended over 25 kJ/mol above their middle one, or the lower of two. Such a stray is left out, but wouldn't be noticed in a complex with a ligand, which nearly always has only one. In 189 reactions with no outer waters, ωB97M-V/def2-QZVPPD was 2.9 kJ/mol from the main method on average (4.2% of their free energies' mean size). In 189 reactions with no outer waters, ωB97M-V by Psi4 was 0.9 kJ/mol from the main method on average (1.3% of their free energies' mean size).", "runs": "The runs below include those on rival forms, whose warnings needn't apply to the forms that are used."}, "results": [{"model": "with 12 outer waters", "equation": "[TaO(OH)₃(H₂O)₂] + C₆H₈O₇ ⇌ [Ta(C₆H₆O₇)(OH)₃(H₂O)] + 2 H₂O", "known_error": "We found too few measured constants of this sort to check it. As a rough guide, this is the check of our binding constants. Against 553 binding constants that were measured, or follow from measured constants, ωB97M-V's values with 12 outer waters were 2.5 powers of ten off on average (50% of their mean size), with a mean error of +1.8.", "scatter": "Independent searches of one solute's outer waters scatter by about 6 kJ/mol, which here is a standard deviation of about 1.4 in the value.", "log₁₀ K of exchange": {"ωB97M-V": 5.6, "PBE0-D3(BJ)": 7.2, "r²SCAN-D4": 5.5}, "agreement": "The 3 methods agree in sign, and span 1.7, or 30% of ωB97M-V's value. They share the structures and the model of the water, whose errors aren't in that spread."}, {"model": "with no outer waters", "equation": "[TaO(OH)₃(H₂O)₂] + C₆H₈O₇ ⇌ [Ta(C₆H₆O₇)(OH)₃(H₂O)] + 2 H₂O", "known_error": "We found too few measured constants of this sort to check it. As a rough guide, this is the check of our binding constants. Against 553 binding constants that were measured, or follow from measured constants, ωB97M-V's values with no outer waters were 9.3 powers of ten off on average (185% of their mean size), with a mean error of +9.3.", "log₁₀ K of exchange": {"ωB97M-V": 12.5, "PBE0-D3(BJ)": 14.0, "r²SCAN-D4": 13.1, "LC-ωPBE-D3(BJ)": 14.4}, "agreement": "The 4 methods agree in sign, and span 1.9, or 15% of ωB97M-V's value. They share the structures and the model of the water, whose errors aren't in that spread.", "in_another_continuum": {"ωB97M-V in C-PCM": 13.1}}], "free_energy's_parts_kJ_per_mol": {"ωB97M-V energy in a vacuum": -162.3, "ωB97M-V SMD solvation": 93.7, "B3LYP-D4 nuclear motion, with spin and symmetry": -2.8, "total with no outer waters": -71.4, "ωB97M-V change to the model with outer waters": 39.6, "total with 12 outer waters": -31.8}, "species": [{"species": "[TaO(OH)₃(H₂O)₂]", "spin": "singlet", "coordination_number": 6, "shape": "distorted octahedral", "opposite_each_other": ["H₂O and O", "H₂O and OH", "OH and OH"], "bonds_to_the_centre": [{"donor": "O", "B3LYP-D4_lengths_Å": [1.771], "ωB97M-V_bond_orders": [1.7]}, {"donor": "OH", "B3LYP-D4_lengths_Å": [1.96, 1.98, 1.981], "ωB97M-V_bond_orders": [0.83, 0.78, 0.77]}, {"donor": "H₂O", "B3LYP-D4_lengths_Å": [2.268, 2.445], "ωB97M-V_bond_orders": [0.3, 0.19]}], "ωB97M-V_charges_e": {"Ta": 1.89, "OH, on average": -0.46, "H₂O, on average": 0.16, "O": -0.81}, "most_positive_proton": {"on": "O", "ωB97M-V_charge_e": 0.441, "B3LYP-D4_bond_length_Å": 0.971}, "ωB97M-V_levels_eV": {"highest filled": -10.552, "lowest empty": 0.612}, "ωB97M-V_dipole_D": 18.75, "ωB97M-V_SMD_solvation_energy_kJ_per_mol": -246.6, "B3LYP-D4_zero_point_energy_kJ_per_mol": 237.2, "symmetry_number": 1, "searched": {"relaxations by the learned potential": 264, "constitutions ranked by DFT": 14, "forms that DFT began to relax": 7}, "other_forms": [{"form": "[Ta(OH)₅(H₂O)]", "spin": "singlet", "shape": "octahedral", "donors": {"OH": 5, "H₂O": 1}, "free_energy_above_it_with_no_outer_waters_kJ_per_mol": {"ωB97M-V": -6.3, "PBE0-D3(BJ)": -4.6, "r²SCAN-D4": -7.1, "LC-ωPBE-D3(BJ)": -8.1}}, {"form": "[Ta(OH)₅]", "spin": "singlet", "shape": "trigonal bipyramidal", "donors": {"OH": 5}, "free_energy_above_it_with_no_outer_waters_kJ_per_mol": {"ωB97M-V": 4.1, "PBE0-D3(BJ)": -0.4, "r²SCAN-D4": 3.8, "LC-ωPBE-D3(BJ)": -0.5}}], "forms_compared_with_outer_waters": {"about": "Each is from its own search, and as DFT left it. Their free energies are by ωB97M-V and the learned potential's vibrations, and are unsure by about 10 kJ/mol. ", "forms": [{"form": "[TaO(OH)₃(H₂O)₂]", "spin": "singlet", "shape": "octahedral", "donors": {"OH": 3, "H₂O": 2, "O": 1}, "free_energy_kJ_per_mol": 0}, {"form": "[Ta(OH)₅(H₂O)]", "spin": "singlet", "shape": "octahedral", "donors": {"OH": 5, "H₂O": 1}, "free_energy_kJ_per_mol": 1}]}, "its_clusters_with_outer_waters": [{"hydrogen_bonds_given_to_the_outer_waters": 6, "hydrogen_bonds_taken_from_them": 4, "ωB97M-V_charge_on_them_e": 0.1, "B3LYP-D4_bonds_to_the_centre_Å": {"O": [1.796], "OH": [1.96, 1.962, 2.007], "H₂O": [2.196, 2.381]}, "ωB97M-V_chemical_potential_less_that_with_no_outer_waters_kJ_per_mol": -24.8}, {"hydrogen_bonds_given_to_the_outer_waters": 7, "hydrogen_bonds_taken_from_them": 6, "ωB97M-V_charge_on_them_e": 0.1, "B3LYP-D4_bonds_to_the_centre_Å": {"O": [1.787], "OH": [1.928, 1.988, 2.009], "H₂O": [2.242, 2.423]}, "ωB97M-V_chemical_potential_less_that_with_no_outer_waters_kJ_per_mol": -14.5}]}, {"species": "C₆H₈O₇", "spin": "singlet", "the_ligands'_movable_protons_are_on": {"alcohol O": 1, "carboxyl O (like atom 4)": 2, "carboxyl O (like atom 2)": 1}, "most_positive_proton": {"on": "O", "ωB97M-V_charge_e": 0.437, "B3LYP-D4_bond_length_Å": 0.977}, "ωB97M-V_most_negative_donor's_charge_e": -0.63, "ωB97M-V_levels_eV": {"highest filled": -10.718, "lowest empty": 0.805}, "ωB97M-V_dipole_D": 6.27, "ωB97M-V_SMD_solvation_energy_kJ_per_mol": -93.7, "B3LYP-D4_zero_point_energy_kJ_per_mol": 398.0, "symmetry_number": 1, "searched": {"relaxations by the learned potential": 528, "constitutions ranked by DFT": 5, "forms that DFT began to relax": 12}, "other_forms": [{"form": "C₆H₈O₇", "spin": "singlet", "the_ligands'_movable_protons_are_on": {"alcohol O": 1, "carboxyl O (like atom 4)": 2, "carboxyl O (like atom 2)": 1}, "conformation": "closed by a hydrogen bond from an acidic OH to another of its oxygens", "free_energy_above_it_with_no_outer_waters_kJ_per_mol": {"ωB97M-V": 4.2, "PBE0-D3(BJ)": 1.1, "r²SCAN-D4": 2.1, "LC-ωPBE-D3(BJ)": 2.2}}], "forms_compared_with_outer_waters": {"about": "Each is from its own search, and as DFT left it. Their free energies are by ωB97M-V and the learned potential's vibrations, and are unsure by about 10 kJ/mol. ", "forms": [{"form": "C₆H₈O₇", "spin": "singlet", "the_ligands'_movable_protons_are_on": {"alcohol O": 1, "carboxyl O (like atom 4)": 2, "carboxyl O (like atom 2)": 1}, "free_energy_kJ_per_mol": 0}, {"form": "C₆H₈O₇", "spin": "singlet", "the_ligands'_movable_protons_are_on": {"alcohol O": 1, "carboxyl O (like atom 4)": 2, "carboxyl O (like atom 2)": 1}, "conformation": "closed by a hydrogen bond from an acidic OH to another of its oxygens", "free_energy_kJ_per_mol": 3}]}, "its_clusters_with_outer_waters": [{"hydrogen_bonds_given_to_the_outer_waters": 3, "hydrogen_bonds_taken_from_them": 6, "ωB97M-V_charge_on_them_e": 0.13, "ωB97M-V_chemical_potential_less_that_with_no_outer_waters_kJ_per_mol": -11.0}, {"hydrogen_bonds_given_to_the_outer_waters": 3, "hydrogen_bonds_taken_from_them": 5, "ωB97M-V_charge_on_them_e": 0.15, "ωB97M-V_chemical_potential_less_that_with_no_outer_waters_kJ_per_mol": -15.3}, {"hydrogen_bonds_given_to_the_outer_waters": 3, "hydrogen_bonds_taken_from_them": 6, "ωB97M-V_charge_on_them_e": 0.14, "ωB97M-V_chemical_potential_less_that_with_no_outer_waters_kJ_per_mol": -0.6}]}, {"species": "[Ta(C₆H₆O₇)(OH)₃(H₂O)]", "spin": "singlet", "coordination_number": 6, "shape": "distorted octahedral", "opposite_each_other": ["H₂O and OH", "OH and alcohol O of C₆H₆O₇", "OH and carboxyl O (like atom 2) of C₆H₆O₇"], "bonds_to_the_centre": [{"donor": "alcohol O of C₆H₆O₇", "B3LYP-D4_lengths_Å": [1.996], "ωB97M-V_bond_orders": [0.71]}, {"donor": "carboxyl O (like atom 2) of C₆H₆O₇", "B3LYP-D4_lengths_Å": [2.11], "ωB97M-V_bond_orders": [0.49]}, {"donor": "OH", "B3LYP-D4_lengths_Å": [1.915, 1.919, 1.92], "ωB97M-V_bond_orders": [0.96, 0.96, 0.96]}, {"donor": "H₂O", "B3LYP-D4_lengths_Å": [2.255], "ωB97M-V_bond_orders": [0.32]}], "ωB97M-V_charges_e": {"Ta": 2.0, "C₆H₆O₇": -1.08, "OH, on average": -0.35, "H₂O": 0.13}, "the_ligands'_movable_protons_are_on": {"carboxyl O (like atom 4)": 2}, "most_positive_proton": {"on": "O", "ωB97M-V_charge_e": 0.437, "B3LYP-D4_bond_length_Å": 0.97}, "ωB97M-V_levels_eV": {"highest filled": -10.165, "lowest empty": 0.661}, "ωB97M-V_dipole_D": 11.49, "ωB97M-V_SMD_solvation_energy_kJ_per_mol": -185.0, "B3LYP-D4_zero_point_energy_kJ_per_mol": 510.4, "symmetry_number": 0.5, "searched": {"relaxations by the learned potential": 924, "constitutions ranked by DFT": 95, "forms that DFT began to relax": 14}, "other_forms": [{"form": "[Ta(C₆H₆O₇)(OH)₃]", "spin": "singlet", "shape": "octahedral", "donors": {"alcohol O of C₆H₆O₇": 1, "carboxyl O (like atom 4) of C₆H₆O₇": 1, "carboxyl O (like atom 2) of C₆H₆O₇": 1, "OH": 3}, "the_ligands'_movable_protons_are_on": {"carboxyl O (like atom 4)": 2}, "free_energy_above_it_with_no_outer_waters_kJ_per_mol": {"ωB97M-V": -2.1, "PBE0-D3(BJ)": -1.0, "r²SCAN-D4": 0.4, "LC-ωPBE-D3(BJ)": -3.8}}, {"form": "[Ta(C₆H₅O₇)(OH)₂(H₂O)]", "spin": "singlet", "shape": "octahedral", "donors": {"alcohol O of C₆H₅O₇": 1, "carboxyl O (like atom 4) of C₆H₅O₇": 1, "carboxyl O (like atom 2) of C₆H₅O₇": 1, "OH": 2, "H₂O": 1}, "the_ligands'_movable_protons_are_on": {"carboxyl O (like atom 4)": 1}, "free_energy_above_it_with_no_outer_waters_kJ_per_mol": {"ωB97M-V": 15.1, "PBE0-D3(BJ)": 20.0, "r²SCAN-D4": 20.1, "LC-ωPBE-D3(BJ)": 15.5}}], "B3LYP-D4_harmonic_wavenumbers_cm⁻¹": "35 51 58 62 81 94 106 121 139 156 170 194 197 216 221 227 240 258 269 282 302 310 321 326 348 377 394 436 462 477 488 535 550 569 580 599 630 635 656 658 676 692 700 756 800 820 862 880 905 913 934 957 1059 1102 1141 1187 1260 1273 1282 1315 1324 1355 1378 1404 1410 1436 1630 1710 1730 1754 3059 3071 3118 3155 3225 3321 3688 3786 3791 3818 3823", "B3LYP-D4_atoms_Å": "Ta 0.000 0.000 0.000; O 0.418 1.845 -0.636; C -0.276 2.994 -0.194; C 0.675 4.173 0.020; C 1.715 4.010 1.096; O 1.806 3.078 1.881; O 2.550 5.042 1.135; C -1.358 3.372 -1.241; C -0.861 3.523 -2.667; O 0.088 2.683 -3.069; O -1.331 4.335 -3.445; C -1.030 2.591 1.096; O -1.055 1.302 1.281; O -1.578 3.411 1.821; H 1.198 4.406 -0.920; H 0.095 5.073 0.276; H -2.109 2.564 -1.272; H -1.870 4.296 -0.949; O -1.309 -0.283 -1.376; O -0.689 -1.375 1.147; O 1.476 -0.876 -0.849; O 1.517 0.443 1.608; H 3.202 4.919 1.853; H 0.389 2.135 -2.292; H -1.362 0.283 -2.163; H -1.231 -1.312 1.947; H 2.432 -0.827 -0.697; H 1.652 1.417 1.742; H 2.397 0.041 1.533", "forms_compared_with_outer_waters": {"about": "Each is from its own search, and as DFT left it. Their free energies are by ωB97M-V and the learned potential's vibrations, and are unsure by about 10 kJ/mol. ", "forms": [{"form": "[Ta(C₆H₆O₇)(OH)₃(H₂O)]", "spin": "singlet", "shape": "octahedral", "donors": {"alcohol O of C₆H₆O₇": 1, "carboxyl O (like atom 2) of C₆H₆O₇": 1, "OH": 3, "H₂O": 1}, "the_ligands'_movable_protons_are_on": {"carboxyl O (like atom 4)": 2}, "free_energy_kJ_per_mol": 0}, {"form": "[Ta(C₆H₆O₇)(OH)₃]", "spin": "singlet", "shape": "octahedral", "donors": {"alcohol O of C₆H₆O₇": 1, "carboxyl O (like atom 4) of C₆H₆O₇": 1, "carboxyl O (like atom 2) of C₆H₆O₇": 1, "OH": 3}, "the_ligands'_movable_protons_are_on": {"carboxyl O (like atom 4)": 2}, "free_energy_kJ_per_mol": 5}]}, "its_clusters_with_outer_waters": [{"hydrogen_bonds_given_to_the_outer_waters": 4, "hydrogen_bonds_taken_from_them": 5, "ωB97M-V_charge_on_them_e": 0.18, "B3LYP-D4_bonds_to_the_centre_Å": {"alcohol O of C₆H₆O₇": [2.065], "carboxyl O (like atom 2) of C₆H₆O₇": [2.093], "OH": [1.867, 1.902, 1.95], "H₂O": [2.254]}, "ωB97M-V_chemical_potential_less_that_with_no_outer_waters_kJ_per_mol": -7.1}], "the_first_cluster's_B3LYP-D4_atoms_Å": "Ta 0.000 0.000 0.000; O 0.989 1.692 -0.649; C 0.466 2.986 -0.407; C 1.556 3.982 0.012; C 2.150 3.770 1.381; O 1.884 2.817 2.112; O 2.977 4.718 1.753; C -0.242 3.493 -1.692; C 0.619 3.469 -2.935; O 1.409 2.413 -3.085; O 0.572 4.338 -3.792; C -0.629 2.851 0.676; O -0.951 1.615 0.931; O -1.157 3.824 1.198; H 2.379 3.959 -0.720; H 1.154 5.006 -0.013; H -1.095 2.827 -1.907; H -0.630 4.508 -1.550; O -1.114 -0.192 -1.486; O -0.919 -1.156 1.199; O 1.440 -1.107 -0.711; O 1.395 0.297 1.745; H 3.331 4.529 2.697; H 1.362 1.852 -2.253; H -1.000 -0.159 -2.501; H -0.944 -1.236 2.191; H 2.322 -1.202 -0.324; H 1.611 1.268 1.825; H 2.276 -0.163 1.713; O -0.675 -0.262 -4.007; H -0.850 0.542 -4.556; H 0.301 -0.396 -3.975; O 1.926 2.747 5.405; H 1.685 1.836 5.105; H 2.031 2.675 6.365; O -1.376 1.892 -5.539; H -0.638 2.411 -5.947; H -1.916 1.588 -6.283; O 0.754 3.394 -6.439; H 1.477 2.737 -6.330; H 0.771 3.873 -5.583; O 3.842 -0.818 4.364; H 4.489 -0.243 4.799; H 3.968 -0.659 3.403; O 1.945 -0.923 -3.439; H 1.792 -0.984 -2.467; H 2.630 -0.247 -3.539; O 3.819 4.272 4.166; H 3.172 3.669 4.617; H 4.664 3.796 4.173; O -0.949 -1.453 3.880; H -0.203 -0.944 4.269; H -1.747 -1.080 4.285; O 1.259 0.171 4.544; H 1.179 0.296 3.574; H 2.151 -0.248 4.621; O 2.698 1.577 -5.545; H 2.413 0.667 -5.718; H 2.327 1.789 -4.666; O 3.921 -0.587 1.553; H 4.034 0.077 0.822; H 4.155 -1.448 1.173; O 3.794 1.322 -0.373; H 4.099 1.065 -1.256; H 2.823 1.440 -0.467"}], "run_times": ["a search by a learned potential (OrbMol-v2, with a cheap continuum), with single points by B3LYP-D4 in C-PCM water in PySCF, 2 runs (3 to 14 atoms): 18 to 81 s each on 8 vCPUs (AMD EPYC, Intel Xeon).", "relaxation of the likeliest forms by B3LYP-D4 in C-PCM water, in PySCF, 3 runs (14 to 21 atoms): 387 to 549 s each on 8 vCPUs (AMD EPYC).", "a search by a learned potential (OrbMol-v2, with a cheap continuum), with single points and forces by B3LYP-D4 in C-PCM water in PySCF (20 atoms): 181 s on 8 vCPUs (AMD EPYC).", "relaxation of the likeliest forms by B3LYP-D4 in C-PCM water, in PySCF, 2 runs (3 to 11 atoms): 17 to 43 s each on 4 vCPUs (AMD EPYC, Intel Xeon).", "vibrations by B3LYP-D4 in C-PCM water, in PySCF, 2 runs (3 to 11 atoms): 5 to 230 s each on 4 vCPUs (AMD EPYC, Intel Xeon).", "def2-TZVPD single points in PySCF, in four functionals in SMD water, and in ωB97M-V also in C-PCM and a vacuum, 13 runs (3 to 21 atoms): 11 to 1,113 s each on 4 vCPUs (AMD EPYC, Intel Xeon).", "vibrations by B3LYP-D4 in C-PCM water, in PySCF, 6 runs (14 to 26 atoms): 143 to 1,654 s each on 16 vCPUs (AMD EPYC).", "a search for forms with more bound waters by a learned potential (OrbMol-v2, with a cheap continuum), with single points by B3LYP-D4 in C-PCM water in PySCF, 2 runs (17 to 32 atoms): 41 to 141 s each on 8 vCPUs (AMD EPYC).", "a search of outer waters by a learned potential (OrbMol-v2, with a cheap continuum), 12 runs (50 to 65 atoms): 566 to 2,126 s each on 32 vCPUs (AMD EPYC, Intel Xeon).", "relaxation with outer waters by B3LYP-D4 in C-PCM water, in PySCF, 14 runs (50 to 57 atoms): 409 to 1,266 s each on 16 vCPUs (AMD EPYC, Intel Xeon).", "a search of outer waters by a learned potential (OrbMol-v2, with a cheap continuum), with a closed-shell stand-in for the centre, 6 runs (50 to 65 atoms): 758 to 1,786 s each on 32 vCPUs (AMD EPYC, Intel Xeon).", "def2-TZVPD single points in PySCF, in three functionals in SMD water, 4 runs (50 atoms): 920 to 1,145 s each on 16 vCPUs (AMD EPYC).", "vibrations with outer waters by B3LYP-D4 in C-PCM water, in PySCF, 17 runs (50 to 65 atoms): 1,331 to 4,189 s each on 32 vCPUs (AMD EPYC, Intel Xeon).", "a search by a learned potential (OrbMol-v2, with a cheap continuum), with single points by B3LYP-D4 in C-PCM water in PySCF, 2 runs (21 to 32 atoms): 308 to 1,000 s each on 16 vCPUs (AMD EPYC).", "a search by a learned potential (OrbMol-v2, with a cheap continuum), with single points and forces by B3LYP-D4 in C-PCM water in PySCF, 3 runs (21 to 35 atoms): 368 to 1,579 s each on 16 vCPUs (AMD EPYC).", "def2-TZVPD single points in PySCF, in three functionals in SMD water, 7 runs (57 to 62 atoms): 830 to 1,738 s each on 32 vCPUs (AMD EPYC, Intel Xeon).", "relaxation of the likeliest forms by B3LYP-D4 in C-PCM water, in PySCF, 3 runs (26 to 32 atoms): 791 to 1,381 s each on 16 vCPUs (AMD EPYC).", "def2-TZVPD single points in PySCF, in four functionals in SMD water, and in ωB97M-V also in C-PCM and a vacuum, 8 runs (26 to 29 atoms): 843 to 1,126 s each on 8 vCPUs (AMD EPYC, Intel Xeon).", "vibrations by B3LYP-D4 in C-PCM water, in PySCF (29 atoms): 930 s on 32 vCPUs (Intel Xeon).", "relaxation with outer waters by B3LYP-D4 in C-PCM water, in PySCF, 4 runs (62 to 65 atoms): 734 to 4,166 s each on 32 vCPUs (AMD EPYC, Intel Xeon).", "def2-TZVPD single points in PySCF, in three functionals in SMD water (65 atoms): 1,474 s on 60 vCPUs (AMD EPYC)."]}